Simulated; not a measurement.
{"formula": "FePd2Cu", "space_group": "I4/mmm", "property": "magnetic ground state among collinear orders", "method": {"name": "r²SCAN", "program": "dft", "known_error": "On metals of V to Ni other than oxides and halides in our tests, it told rightly whether a magnet has a net moment or is an antiferromagnet in 82 of 96, made strong magnets' net moments 14% too large on average, and gave moments to 13 of 22 that have no magnetic order. Its competing phases and elements may have used any of our builds. Put on one zero, their energies agreed within 0.13 meV per atom in nine of ten, but about one magnetic run in fifty ended in another state."}, "notes": ["The moments are spins alone, and a site's is that within a sphere whose radius is about 0.4 of its atom's shortest bond.", "Moments that are too large can reverse the polarisation's sign, as they do in iron.", "In our tests r²SCAN made most magnetic metals' net moments too large, a few by over half. A weak moment can be several times too large, and even a large one may not be real."], "caution": "Some of these results are doubtful; see the notes after them.", "structure": {"cell": {"a": 3.945, "c": 6.937}, "sites": [["Fe", "2a", 0, 0, 0], ["Pd", "4d", 0, 0.5, 0.25], ["Cu", "2b", 0, 0, 0.5]], "relaxed_in": "r²SCAN", "starting_structure": "a calculated one from the Alexandria database"}, "values": {"magnetic_order": "ferromagnetic", "kind_of_order_is_decided_in_this_method": true, "net_moment_μB_per_formula_unit": 3.96, "magnetisation_T": 0.86, "site_moments_μB": {"Fe": 3.46, "Pd": 0.3, "Cu": 0.05}, "spin_polarisation_at_fermi_level_percent": -46, "list_of_orders_from_another_structure_or_filling": [{"order": "parallel spins", "energy_meV_per_magnetic_atom": 0}, {"order": "spins opposed in 1/4 of the Fe–Fe pairs at 4.25 Å and half at 6.00 Å", "energy_meV_per_magnetic_atom": 37}, {"order": "spins opposed in 2/3 of the Fe–Fe pairs at 4.25 Å and none at 6.00 Å", "energy_meV_per_magnetic_atom": 61}, {"order": "spins opposed in 2/3 of the Fe–Fe pairs at 4.25 Å and 1/3 at 6.00 Å", "energy_meV_per_magnetic_atom": 63}]}, "ground_state": {"method": "r²SCAN", "program": "dft", "energy_above_hull_meV_per_atom": 0}, "notes_on_the_results": {"notes": ["By their coarse meshes of k-points, the list's energies can be several meV off.", "The runs in the list of orders had another structure, spin state or filling of the orbitals than the ground state, so their energies don't measure the coupling of its spins.", "The polarisation is averaged over about 0.1 eV, and is negative since it favours the minority spin.", "The crystal's relaxation began in space group Fm-3m with 4 atoms in the primitive cell, and didn't keep that symmetry.", "This is the lowest state found from six collinear starts. The list's distances and energies, per Fe, are from rougher runs with fewer k-points, on the structure to which parallel spins first relaxed. With the two compared states relaxed and with the full k-points, the best other state of short period (spins opposed in 2/3 of the pairs at 4.25 Å and none at 6.00 Å) lies 83 meV per Fe higher. An order that turns over less often, as with two layers up and two down, or unevenly, as with one spin in four, lies closer to parallel spins, at +37 meV per Fe in the rougher runs, but isn't counted as the best other state. At least one more order whose period is longer than the shortest in its direction lies closer too, and isn't counted either. The list leaves out further states, from +78 up.", "Parallel spins gain 92 meV per Fe by a distortion that changes the crystal's symmetry, to which an opposed order led, and the comparison allows for that."]}}